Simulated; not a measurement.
{"formula": "MgGa2Se4", "space_group": "R-3m", "property": "electronic permittivity and Born charges", "method": {"name": "HSE06 perturbation theory, with the ions held, on the structure from r²SCAN+rVV10", "program": "dft", "known_error": "In our tests of HSE06 on 19 crystals without moments, the electronic permittivity was typically 2% from the measured one, and at worst 35% too low."}, "notes": ["The indices and the reflectance, at normal incidence, hold well below the gap and above the vibrations, and the polarisability is by Clausius and Mossotti's relation. A single permittivity is a mean over directions, and the single index and the reflectance follow from the mean electronic permittivity. The principal indices are listed lowest first, and the birefringence is their spread.", "Tensors have x along a and y in the plane of a and b, and a Born tensor is that of the atom at its site's listed position, with a row for each direction of the field. An element's sites are numbered in the structure's order.", "The structure's stability wasn't tested in HSE06."], "caution": "Some of these results are doubtful; see the notes after them.", "structure": {"cell": {"a": 3.885, "c": 38.583}, "sites": [["Mg", "3a", 0, 0, 0], ["Ga", "6c", 0, 0, 0.237], ["Se", "6c", 0, 0, 0.1243], ["Se", "6c", 0, 0, 0.2968]], "relaxed_in": "r²SCAN+rVV10", "starting_structure": "a calculated one from the Alexandria database"}, "values": {"electronic_permittivity": 6.12, "refractive_index": 2.47, "principal_refractive_indices": [2.416, 2.504, 2.504], "birefringence": 0.087, "reflectance_below_the_gap": 0.18, "electronic_polarisability_Å3_per_formula_unit": 25.3, "electronic_permittivity_tensor": [[6.27, 0, 0], [0, 6.27, 0], [0, 0, 5.84]], "born_charges_e": [{"site": "Mg", "mean": 2.19, "tensor": [[2.33, 0, 0], [0, 2.33, 0], [0, 0, 1.91]]}, {"site": "Ga", "mean": 2.54, "tensor": [[2.77, 0, 0], [0, 2.77, 0], [0, 0, 2.07]]}, {"site": "Se1", "mean": -1.93, "tensor": [[-2.43, 0, 0], [0, -2.43, 0], [0, 0, -0.92]]}, {"site": "Se2", "mean": -1.71, "tensor": [[-1.51, 0, 0], [0, -1.51, 0], [0, 0, -2.11]]}]}, "measured": ["Measured on MgGa2Se4 (I-4): size of the birefringence 0.048 (at 546 nm, polarizing microscope with Berek compensator)."], "ground_state": {"method": "r²SCAN+rVV10", "program": "dft", "energy_above_hull_meV_per_atom": 11, "magnetic_order": "none"}, "notes_on_the_results": {"notes": ["Those differ slightly, which adds to the error of any difference between the runs, and can by itself fail a check.", "The field's k-mesh was a little too coarse. So HSE06's response is corrected by two thirds of the change that r²SCAN shows from that mesh to a converged one, since HSE06's electronic permittivity changed by about that share in our tests. Uncorrected, the mean electronic permittivity is 6.03.", "Where the gap without exact exchange is narrow or closed, as it is here, HSE06's electronic permittivity can be far off.", "The remaining notes are on the crystal's structure and ground state.", "The crystal lies 11 meV per atom above another structure of this formula, one built by analogy with a form of ZnGa₂Se₄, in space group I-4.", "At its size, the gap in r²SCAN+rVV10 is typically 20 to 40% too narrow, by our tests, and can be under half the real one."]}, "run_times": {"this_property": ["HSE06 single point (7 atoms, 64 k-points): 7 s on 16 vCPUs (AMD EPYC).", "HSE06 DFPT permittivity and Born charges with their ground state (7 atoms, 64 k-points): 14 min on 16 vCPUs (Intel Xeon).", "r²SCAN DFPT permittivity and Born charges with their ground state (7 atoms, 64 k-points): 4.0 min on 4 vCPUs (Intel Xeon).", "r²SCAN DFPT permittivity and Born charges with their ground state (7 atoms, 256 k-points, 800-point k-mesh for the density and further k-points of its own for the field's response): 41 s on 16 vCPUs (AMD EPYC).", "Together these used 4.2 vCPU-hours."]}}